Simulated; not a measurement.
{"series": "Adatoms on Ta(110) with W in a quarter of its top layer", "what_changes": "the adatom", "about": "These values are gathered from the members' own records, and the series may have further members that aren't given here. A pair of members is compared in the methods that have both. The methods disagree on it if two put it in opposite orders, each by more than any stated margin, and it's otherwise too close to tell if one is within that margin. Signs are counted likewise. A percentage is null where the mean size is within the margin. Agreement between methods doesn't show that they're right.", "quantities": [{"quantity": "barrier for hopping, in the easiest direction, in eV", "methods_and_checks": ["Plane-wave PAW in the DFT code. Sites and paths were searched on a learned potential that was corrected to each member's first method, and were converged in every semilocal one, while any hybrid's values are single points. A barrier for hopping is the highest saddle on the lowest route that was found from the adatom's lowest site to a copy of it, less that site's energy. On flat faces, mostly of metals, r²SCAN+rVV10's barriers have a median error of 26% against 87 measurements, which misses our mark of 20%. No strained, capped, alloyed or partly covered metal was among them."], "members": [{"member": "Co", "note": "Its own record lists a doubt.", "r²SCAN+rVV10": 0.776, "PBEsol": 0.871, "RPBE": 0.773}, {"member": "Cu", "r²SCAN+rVV10": 0.51, "PBEsol": 0.527, "RPBE": 0.434}, {"member": "Mo", "r²SCAN+rVV10": 1.22, "PBEsol": 1.197, "RPBE": 1.168}, {"member": "Ru", "r²SCAN+rVV10": 1.038, "PBEsol": 1.03, "RPBE": 0.971}, {"member": "W", "r²SCAN+rVV10": 1.467, "PBEsol": 1.423, "RPBE": 1.387}], "agreement": {"margin": 0.02, "all methods": {"on_each_member's_sign": {"agree": 5, "disagree": 0}, "on_each_pair's_order": {"agree": 10, "disagree": 0}}, "PBEsol against r²SCAN+rVV10": {"on_each_member's_sign": {"agree": 5, "disagree": 0}, "on_each_pair's_order": {"agree": 10, "disagree": 0}, "mean_difference": 0.0074, "mean_absolute_difference_as_percent_of_the_mean_size": 3.7, "mean_absolute_difference_in_changes_between_members_as_percent_of_their_mean_size": 13.5}, "RPBE against r²SCAN+rVV10": {"on_each_member's_sign": {"agree": 5, "disagree": 0}, "on_each_pair's_order": {"agree": 10, "disagree": 0}, "mean_difference": -0.0556, "mean_absolute_difference_as_percent_of_the_mean_size": 5.5, "mean_absolute_difference_in_changes_between_members_as_percent_of_their_mean_size": 7.5}}}, {"quantity": "adsorption energy, in eV", "methods_and_checks": ["Plane-wave PAW in the DFT code. Sites and paths were searched on a learned potential that was corrected to each member's first method, and were converged in every semilocal one, while any hybrid's values are single points. An adsorption energy is from the clean slab and the free atom, and is negative where the atom binds. Against 26 measured adsorption energies of metal atoms, nearly all on metals, r²SCAN+rVV10's median error is 26% (0.53 eV; always guessing the measured median gives 15%), and it binds too strongly in 21. That misses our mark of 10%."], "members": [{"member": "Co", "note": "Its own record lists a doubt.", "r²SCAN+rVV10": -4.74, "PBEsol": -5.662, "RPBE": -4.421}, {"member": "Cu", "r²SCAN+rVV10": -4.115, "PBEsol": -4.043, "RPBE": -3.267}, {"member": "Mo", "r²SCAN+rVV10": -5.195, "PBEsol": -6.194, "RPBE": -5.019}, {"member": "Ru", "r²SCAN+rVV10": -6.988, "PBEsol": -7.839, "RPBE": -6.474}, {"member": "W", "r²SCAN+rVV10": -6.861, "PBEsol": -7.627, "RPBE": -6.422}], "agreement": {"margin": 0.02, "all methods": {"on_each_member's_sign": {"agree": 5, "disagree": 0}, "on_each_pair's_order": {"agree": 10, "disagree": 0}}, "PBEsol against r²SCAN+rVV10": {"on_each_member's_sign": {"agree": 5, "disagree": 0}, "on_each_pair's_order": {"agree": 10, "disagree": 0}, "mean_difference": -0.693, "mean_absolute_difference_as_percent_of_the_mean_size": 12.9, "mean_absolute_difference_in_changes_between_members_as_percent_of_their_mean_size": 29.2}, "RPBE against r²SCAN+rVV10": {"on_each_member's_sign": {"agree": 5, "disagree": 0}, "on_each_pair's_order": {"agree": 10, "disagree": 0}, "mean_difference": 0.459, "mean_absolute_difference_as_percent_of_the_mean_size": 8.2, "mean_absolute_difference_in_changes_between_members_as_percent_of_their_mean_size": 19.6}}}]}